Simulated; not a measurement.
{"formula": "FeSe2", "space_group": "Pnnm", "property": "lattice thermal conductivity", "of": {"temperature_K": 300}, "method": {"name": "the phonons' Boltzmann equation with three-phonon, four-phonon and isotope scattering, and wave-like tunnelling between branches, on forces from r²SCAN", "program": "The DFT code, phono3py 4.13 and FourPhonon 1.3, with our own scripts for the force constants", "known_error": "In our test of r²SCAN near 300 K on 44 crystals that are bonded in three dimensions, it lay typically 13% above single crystals' measured values and 50% above polycrystals', and one in ten was off by a factor of 2."}, "notes": ["The conductivity is a mean over directions, for the perfect lattice as it is at 0 K, whether or not that survives to this temperature.", "The force constants were fitted to the forces in 156 randomly displaced supercells, with Born charges found by perturbation theory with r²SCAN.", "The strongest bonds set the cubic forces' share, which says little of a loosely held atom.", "The carriers' medians are weighted by the heat that each mode carries, and that of the free path needn't be the product of the other two. These medians follow whichever modes still carry the heat, so more scattering can raise them.", "Branches are counted from the lowest at each wavevector.", "The phonons' mesh has 2,431 wavevectors, and a listed mode's share of the heat is that of all its equivalent wavevectors together. The modes nearest Γ also stand for the longer waves that the mesh misses, so their shares, and those of the lowest frequencies, depend on the mesh.", "The grains' walls are taken to scatter every phonon. The values by axis within one grain have the bulk crystal's tunnelling.", "Wavevectors q are in the reciprocal axes of the conventional cell."], "values": {"conductivity_W_per_m_K": 28, "conductivity_by_axis_W_per_m_K": {"a": 28, "b": 25, "c": 30}, "isotopically_pure_conductivity_W_per_m_K": 33, "conductivity_in_100_nm_grains_W_per_m_K": 17, "conductivity_by_axis_within_one_100_nm_grain_W_per_m_K": {"a": 18, "b": 16, "c": 18}, "frequency_below_which_heat_is_carried_in_100_nm_grains_cm-1": {"50%": 134, "90%": 213}, "percent_of_heat_by_the_lowest_three_branches_in_100_nm_grains": 58, "lattice_thermal_diffusivity_mm2_per_s": 12, "isochoric_heat_capacity_MJ_per_m3_K": 2.28, "heat_carriers": {"median_free_path_nm": 48, "median_speed_km_per_s": 3.0, "median_lifetime_ps": 16, "percent_of_heat_capacity_that_carries_half_the_heat": 5.2}, "frequency_below_which_heat_is_carried_cm-1": {"50%": 116, "90%": 200}, "percent_of_heat_by_frequency_cm-1": {"0 to 50": 16, "50 to 75": 10, "75 to 100": 13, "100 to 125": 16, "125 to 150": 14, "150 to 175": 11, "175 to 200": 9, "200 to 225": 5, "over 225": 5}, "percent_of_heat_by_branch": {"1": 27, "2": 19, "3": 23, "4": 7, "5": 7, "6": 4, "7 to 18": 14}, "modes_that_carry_the_most_heat": [{"branch": 3, "at": "q = (0, 0, 1/17)", "equivalent_wavevectors": 2, "frequency_cm-1": 32, "speed_km_per_s": 5.8, "lifetime_ps": 160, "percent_of_heat": 1.3}, {"branch": 3, "at": "q = (0, 1/11, 1/17)", "equivalent_wavevectors": 4, "frequency_cm-1": 43, "speed_km_per_s": 5.7, "lifetime_ps": 82, "percent_of_heat": 1.1}, {"branch": 3, "at": "q = (1/13, 0, 0)", "equivalent_wavevectors": 2, "frequency_cm-1": 31, "speed_km_per_s": 5.8, "lifetime_ps": 130, "percent_of_heat": 1.0}, {"branch": 1, "at": "q = (1/13, 0, 1/17)", "equivalent_wavevectors": 4, "frequency_cm-1": 25, "speed_km_per_s": 3.3, "lifetime_ps": 220, "percent_of_heat": 1.0}, {"branch": 3, "at": "q = (0, 1/11, 0)", "equivalent_wavevectors": 2, "frequency_cm-1": 35, "speed_km_per_s": 6.5, "lifetime_ps": 84, "percent_of_heat": 0.8}, {"branch": 1, "at": "q = (1/13, 1/11, 1/17)", "equivalent_wavevectors": 8, "frequency_cm-1": 32, "speed_km_per_s": 3.4, "lifetime_ps": 96, "percent_of_heat": 0.8}, {"branch": 3, "at": "q = (1/13, 1/11, 1/17)", "equivalent_wavevectors": 8, "frequency_cm-1": 55, "speed_km_per_s": 5.8, "lifetime_ps": 32, "percent_of_heat": 0.8}, {"branch": 3, "at": "q = (1/13, 1/11, 0)", "equivalent_wavevectors": 4, "frequency_cm-1": 46, "speed_km_per_s": 6.1, "lifetime_ps": 43, "percent_of_heat": 0.6}], "heat_capacity_weighted_anharmonic_linewidth_percent_of_frequency": 0.23, "cubic_forces_at_classical_thermal_displacements_percent_of_harmonic": 11, "four_phonon_percent_of_heat_carrying_phonons_scattering": 5, "tunnelling_percent_of_conductivity": 0}, "measured": ["Measured: thermal conductivity 7.96 W/(m K) (polycrystal, 99.7% dense, 300 K, less the electrons' part, laser flash)."], "structure": {"cell": {"a": 4.783, "b": 5.759, "c": 3.583}, "sites": [["Fe", "2a", 0, 0, 0], ["Se", "4g", 0.2133, 0.3697, 0]], "relaxed_in": "r²SCAN", "starting_structure": "a measured one from the Crystallography Open Database"}, "ground_state": {"method": "r²SCAN", "program": "dft", "energy_above_hull_meV_per_atom": 21, "magnetic_order": "none"}, "notes_on_the_results": {"notes": ["The conductivity would be 6% higher without four-phonon scattering, and 2% lower in the relaxation-time approximation.", "Our own correction for the longest sound waves, which phono3py's mesh samples poorly, gives 5% of the conductivity.", "By the fitted force constants, the lowest optical mode at Γ is 153 cm⁻¹, moving the atoms mostly along c, with 66% of its kinetic energy on Se and 34% on Fe; and the lowest mode of the waves that double the cell, at q = (0, 1/2, 0), is 93 cm⁻¹, moving the atoms mostly along c, with 72% of its kinetic energy on Se and 28% on Fe.", "A separate calculation of its harmonic spectrum, by frozen waves, found no imaginary mode at its own wavevectors.", "The remaining notes are on the crystal's structure and ground state.", "At its size, the gap in r²SCAN is typically 20 to 40% too narrow, by our tests, and can be under half the real one."]}, "run_times": {"this_property": ["Drawing of randomly displaced supercells: 1 s on 4 vCPUs (Intel Xeon).", "r²SCAN single point, 158 runs: from 12 s (18 atoms, 18 k-points) to 44 s (30 atoms, 18 k-points) on 4 vCPUs (AMD EPYC), summing to 71 min.", "r²SCAN single point, 2 runs (30 atoms, 40 k-points): 20 to 21 s each on 16 vCPUs (AMD EPYC).", "r²SCAN DFPT permittivity and Born charges with their ground state (6 atoms, 240 k-points, further k-points of its own for the field's response): 11 s on 16 vCPUs (AMD EPYC).", "phono3py and FourPhonon, phonon Boltzmann transport with three-phonon scattering and randomly sampled four-phonon processes, after a fit of force constants to given forces (6 atoms, 2,431 three-phonon q-points): 5.7 min on 16 vCPUs (AMD EPYC).", "Together these used 6.5 vCPU-hours."]}}